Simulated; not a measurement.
{"reaction": "[As(C₂H₃O₂)(OH)₂] ⇌ [AsO(C₂H₃O₂)(OH)]⁻ + H⁺", "what": "Loss of a proton from As(III) with 1 × acetate, at a net charge of 0", "ligand": {"name": "acetate", "as_a_neutral_molecule": "C₂H₄O₂", "SMILES_without_its_movable_protons,_and_with_its_donors_numbered": "[O-:1]C(C)=[O:2]"}, "about": "An equilibrium in water at 25 °C and infinite dilution, of the sort that decides what wet etches, cleans and polishes dissolve and keep in solution. A complex here has one central atom, and is given in its lowest form found, with whatever number of bound waters that has. Ions and ligands are crossed to fill series, so many of these species would really precipitate, polymerise or react further, or form too slowly to be seen, and none of that is considered.", "series": ["Loss of a proton from M(III) with 1 × acetate, at a net charge of 0", "Loss of a proton from As(III) with 1 × L, at a net charge of 0", "Loss of a proton from As(III) with n × acetate, at a net charge of 0", "Loss of a proton from As(III) with 1 × acetate, at a net charge of q"], "method": {"solvent": "There are two models of the water, both inside a continuum. The fuller one gives each solute 12 explicit outer waters, beyond any that are bound to its centre. The other has no outer waters. The continuum has no hydrogen bonds, and hydrates small or highly charged ions too weakly, so without outer waters a reaction that neutralises charge is often too favourable by many powers of ten.", "structures": "The learned potential OrbMol-v2, with a cheap continuum and corrections from DFT, searched the number of bound waters, the donors, the protons' places, the shape and the conformation. The lowest forms were then relaxed in B3LYP-D4 by PySCF, in C-PCM water with SMD's radii, with def2-SVP on H to F, def2-TZVP on heavier atoms (less the main groups' f functions), and diffuse functions on N, chalcogens and halogens. They were ranked by their free energy in ωB97M-V, the main method, less 8 kJ/mol for each bound water, which is our estimate of its gain from outer waters. The lowest was given outer waters, as were any close second and any likely form with one or two more bound waters, which may last only among outer ones. The lowest of those was then taken, by that method and the potential's vibrations, or by DFT's own where those were in doubt. It's used in every method. The model with no outer waters uses the form from which that cluster was begun, which needn't be its own lowest. Except under its clusters, a species is described below as it is with no outer waters.", "outer_waters": "The learned potential searched about 250 arrangements of the outer waters on that form, and B3LYP-D4 relaxed the whole of the likeliest cluster in which the solute keeps its protons and ligands. Its vibrations are from one-sided differences of DFT's forces, less the potential's estimate of their anharmonic error. A solute X has the chemical potential of X(H₂O)₁₂, less that of (H₂O)₁₂ at a twelfth of the liquid's concentration. One minimum so stands for the liquid's many arrangements. Bound waters may come off as it relaxes, which leaves more than 12 outer ones, and those further ones are subtracted at water's own chemical potential. The solute's conformation isn't searched again among the waters, so it may keep an inner hydrogen bond that they would really open. A free ligand, or an ion with only water's ligands, usually has the mean of two or three independent searches. Any CCSD(T) value with outer waters is ωB97M-V's, plus what CCSD(T) changes in the reaction without them, in which each proton is for this counted as H₃O⁺ less H₂O. There is none if a species has another form among the waters.", "free_energies": "All methods share the terms for nuclear motion: a rigid rotor with B3LYP-D4's unscaled harmonic vibrations, from differences of its forces, with Grimme's free-rotor entropy for modes under about 100 cm⁻¹. Small imaginary wavenumbers, which waters' nearly free turns often give, count as real. The terms include the spin's multiplicity and the symmetry number, which for a complex and its clusters is that of its donors on the nearest ideal polyhedron, halved if it's chiral and its ligand isn't. A linear complex has the whole molecule's, if that is larger. Other forms, conformers and orbital degeneracy aren't counted. Solutes are at 1 mol/L, and water is the pure liquid.", "energies": "Final energies are single points by PySCF, in the def2-TZVPD basis with density fitting, in SMD's continuum of water at 25 °C, with SMD18's radii for Br and I and at least 2 Å for each metal. Elements past Kr have def2's scalar-relativistic core potentials, and there is no other relativity, no spin–orbit coupling and no counterpoise correction. The second continuum is C-PCM, with 1.2 times the van der Waals radii (1.32 Å for H, and at least 2.4 Å for metals) and no surface tensions. The values in a vacuum are on the same structures. There most ions with two or more negative charges don't bind their last electrons, which only the basis holds in. CCSD(T) is a composite estimate of its basis limit in a vacuum, with ωB97M-V's solvation energy added: Hartree–Fock in quadruple zeta, MP2's correlation extrapolated from triple and quadruple zeta (both by PySCF), and Psi4's DLPNO-CCSD(T) less its local MP2 in triple zeta, with its normal cut-offs, but for a tight one on pairs and looser ones on triples. The bases are jun-cc-pV(n+d)Z for H, B to F and Al to Cl, cc-pwCVnZ for the d block, and aug-cc-pwCVnZ less its highest diffuse shell for the heavier p block, with core potentials from Cu on. The d block's outer cores and the heavier p block's d shells are correlated, and other cores are frozen. On 14 small reactions of ours, the local approximation was 0.014 eV (0.6% of their mean size) from canonical CCSD(T) on average, and at most 0.04 eV (3%), and bound every complex a little too weakly.", "water": "With outer waters, a water molecule's chemical potential is the step from (H₂O)₁₂ to (H₂O)₁₃, by the means of about 16 searches of each. Without them, it's that of one molecule in the continuum, at 55.34 mol/L.", "protons": "With outer waters, the proton's chemical potential is calculated, as the step from (H₂O)₁₂ to H⁺(H₂O)₁₂. Without them it isn't calculated: its hydration free energy is −1112.5 kJ/mol, which Tissandier and colleagues derived from measurements (as given by Kelly, Cramer and Truhlar, J. Phys. Chem. B 111, 408).", "properties": "Charges, spins and Wiberg's bond orders are of ωB97M-V's orbitals in SMD, in intrinsic atomic orbitals that are built on the free atoms' Hartree–Fock orbitals. The frontier levels are that calculation's too, where the lowest empty one is often a diffuse state, and the dipole is about the centre of mass.", "tests": "Of 464 species that were searched again with twice the starts, 13 came out over 14 kJ/mol lower with outer waters, which is 2.5 powers of ten in a constant, and 13 as much higher. The largest fall was 25 kJ/mol. Of 925 searches of outer waters on ions that had several, 1 ended over 25 kJ/mol above their middle one, or the lower of two. Such a stray is left out, but wouldn't be noticed in a complex with a ligand, which nearly always has only one. In 189 reactions with no outer waters, ωB97M-V/def2-QZVPPD was 2.9 kJ/mol from the main method on average (4.2% of their free energies' mean size). In 189 reactions with no outer waters, ωB97M-V by Psi4 was 0.9 kJ/mol from the main method on average (1.3% of their free energies' mean size).", "runs": "The runs below include those on rival forms, whose warnings needn't apply to the forms that are used."}, "results": [{"model": "with 12 outer waters", "equation": "[As(C₂H₃O₂)(OH)₂] ⇌ [AsO(C₂H₃O₂)(OH)]⁻ + H⁺", "known_error": "Against 183 pKa values of complexes and oxoacids that were measured, or follow from measured constants, ωB97M-V's values with 12 outer waters were 1.6 powers of ten off on average (26% of their mean size), with a mean error of −0.3. The other methods' average misses were: PBE0-D3(BJ) 2.2, r²SCAN-D4 2.6, CCSD(T) 2.1 (on 81). Between like-charged cases that differ only in the ion or the ligand, the 1548 changes were off by 55% of their measured mean size, and 90% of the 1221 of a power of ten or more had the right sign. Within one oxidation state, the 563 changes were off by 80% of their measured mean size, and 85% of the 362 of a power of ten or more had the right sign. The check of ωB97M-V, whose marks were 2 powers of ten, 50% and 85%, was missed. For the 50 with this case's charges, the mean error was −1.0, with a standard deviation of 2.2. For the 3 with this ion, the mean error was +0.2. Too few have this ligand to give an error for those.", "scatter": "Independent searches of one solute's outer waters scatter by about 6 kJ/mol, which here is a standard deviation of about 1.4 in the value.", "pKa": {"ωB97M-V": 8.5, "PBE0-D3(BJ)": 7.7, "r²SCAN-D4": 6.5, "CCSD(T)": 7.9}, "agreement": "The 4 methods agree in sign, and span 2.0, or 24% of ωB97M-V's value. They share the structures and the model of the water, whose errors aren't in that spread."}, {"model": "with no outer waters", "equation": "[As(C₂H₃O₂)(OH)₂] ⇌ [AsO(C₂H₃O₂)(OH)]⁻ + H⁺", "known_error": "Against 184 pKa values of complexes and oxoacids that were measured, or follow from measured constants, ωB97M-V's values with no outer waters were 3.7 powers of ten off on average (61% of their mean size), with a mean error of −1.6. The other methods' average misses were: PBE0-D3(BJ) 3.7, r²SCAN-D4 3.6, LC-ωPBE-D3(BJ) 3.8, CCSD(T) 4.3 (on 98). Between like-charged cases that differ only in the ion or the ligand, the 1583 changes were off by 91% of their measured mean size, and 87% of the 1256 of a power of ten or more had the right sign. Within one oxidation state, the 564 changes were off by 118% of their measured mean size, and 85% of the 363 of a power of ten or more had the right sign. The check of ωB97M-V, whose marks were 2 powers of ten, 50% and 85%, was missed. For the 51 with this case's charges, the mean error was −1.4, with a standard deviation of 3.9. For the 3 with this ion, the mean error was +1.4. Too few have this ligand to give an error for those.", "pKa": {"ωB97M-V": 10.1, "PBE0-D3(BJ)": 12.1, "r²SCAN-D4": 10.5, "LC-ωPBE-D3(BJ)": 12.6, "CCSD(T)": 11.1}, "agreement": "The 5 methods agree in sign, and span 2.5, or 25% of ωB97M-V's value. They share the structures and the model of the water, whose errors aren't in that spread.", "in_another_continuum": {"ωB97M-V in C-PCM": 10.2}}], "free_energy's_parts_kJ_per_mol": {"ωB97M-V energy in a vacuum": 1437.9, "ωB97M-V SMD solvation": -216.5, "the protons' cited hydration": -1112.5, "B3LYP-D4 nuclear motion, with spin and symmetry": -51.2, "total with no outer waters": 57.7, "ωB97M-V change to the model with outer waters": -8.9, "total with 12 outer waters": 48.7}, "species": [{"species": "[As(C₂H₃O₂)(OH)₂]", "spin": "singlet", "coordination_number": 3, "shape": "trigonal pyramidal", "bonds_to_the_centre": [{"donor": "carboxyl O of C₂H₃O₂", "B3LYP-D4_lengths_Å": [1.919], "ωB97M-V_bond_orders": [0.6]}, {"donor": "OH", "B3LYP-D4_lengths_Å": [1.784, 1.805], "ωB97M-V_bond_orders": [0.86, 0.83]}], "ωB97M-V_charges_e": {"As": 1.4, "C₂H₃O₂": -0.54, "OH, on average": -0.43}, "most_positive_proton": {"on": "O", "ωB97M-V_charge_e": 0.416, "B3LYP-D4_bond_length_Å": 0.973}, "ωB97M-V_levels_eV": {"highest filled": -10.22, "lowest empty": 1.038}, "ωB97M-V_dipole_D": 0.75, "ωB97M-V_SMD_solvation_energy_kJ_per_mol": -67.7, "CCSD_T1_diagnostic": 0.0154, "B3LYP-D4_zero_point_energy_kJ_per_mol": 203.8, "symmetry_number": 1, "searched": {"relaxations by the learned potential": 176, "constitutions ranked by DFT": 12, "forms that DFT began to relax": 9}, "B3LYP-D4_harmonic_wavenumbers_cm⁻¹": "68 82 103 112 193 242 262 294 305 319 529 608 612 646 695 943 988 1010 1030 1047 1281 1370 1409 1421 1680 3049 3132 3174 3726 3752", "B3LYP-D4_atoms_Å": "As 0.000 0.000 0.000; O 1.273 0.056 -1.436; C 2.429 0.659 -1.199; C 3.347 0.692 -2.388; O 2.710 1.127 -0.099; H 3.612 -0.341 -2.664; H 4.257 1.259 -2.156; H 2.827 1.139 -3.249; O 0.698 -1.481 0.761; O -1.184 -0.877 -1.006; H -0.827 -1.699 -1.390; H 1.284 -1.228 1.496", "its_clusters_with_outer_waters": [{"hydrogen_bonds_given_to_the_outer_waters": 2, "hydrogen_bonds_taken_from_them": 4, "ωB97M-V_charge_on_them_e": -0.01, "B3LYP-D4_bonds_to_the_centre_Å": {"carboxyl O of C₂H₃O₂": [1.949], "OH": [1.755, 1.805]}, "ωB97M-V_chemical_potential_less_that_with_no_outer_waters_kJ_per_mol": 4.6}], "the_first_cluster's_B3LYP-D4_atoms_Å": "As 0.000 0.000 0.000; O 0.331 1.312 -1.403; C 0.965 2.414 -1.086; C 1.270 3.315 -2.247; O 1.292 2.679 0.078; H 1.914 2.772 -2.957; H 1.772 4.228 -1.908; H 0.337 3.565 -2.774; O 1.673 -0.668 -0.120; O -0.795 -1.117 -1.095; H -0.269 -1.454 -1.895; H 2.248 -0.302 0.621; O 3.222 0.199 1.849; H 3.419 -0.663 2.287; H 2.546 0.671 2.389; O 3.154 4.445 1.066; H 2.804 4.736 1.922; H 2.429 3.914 0.663; O 3.763 -2.390 2.605; H 3.198 -2.792 3.281; H 3.451 -2.771 1.750; O 0.374 -2.124 -3.201; H 0.943 -2.877 -2.913; H 0.967 -1.489 -3.672; O 5.078 -2.223 -1.404; H 4.585 -1.419 -1.709; H 5.799 -1.884 -0.853; O 4.758 2.212 -1.627; H 5.657 2.185 -1.986; H 4.872 2.233 -0.640; O 1.974 -0.223 -4.391; H 2.515 -0.545 -5.127; H 2.599 -0.135 -3.625; O 4.908 2.286 1.082; H 4.320 3.068 1.198; H 4.371 1.519 1.385; O 1.876 -4.260 -2.285; H 2.223 -3.966 -1.409; H 1.295 -5.010 -2.089; O 3.482 -0.130 -2.151; H 2.790 -0.249 -1.461; H 3.924 0.736 -1.954; O 2.922 -3.145 0.032; H 3.755 -2.872 -0.429; H 2.355 -2.343 -0.033; O 1.215 1.838 2.768; H 0.398 1.367 2.991; H 1.101 2.101 1.830"}, {"species": "[AsO(C₂H₃O₂)(OH)]⁻", "spin": "singlet", "coordination_number": 3, "shape": "trigonal pyramidal", "bonds_to_the_centre": [{"donor": "carboxyl O of C₂H₃O₂", "B3LYP-D4_lengths_Å": [2.034], "ωB97M-V_bond_orders": [0.47]}, {"donor": "O", "B3LYP-D4_lengths_Å": [1.682], "ωB97M-V_bond_orders": [1.22]}, {"donor": "OH", "B3LYP-D4_lengths_Å": [1.848], "ωB97M-V_bond_orders": [0.73]}], "ωB97M-V_charges_e": {"As": 1.27, "C₂H₃O₂": -0.64, "O": -1.12, "OH": -0.5}, "most_positive_proton": {"on": "O", "ωB97M-V_charge_e": 0.382, "B3LYP-D4_bond_length_Å": 0.974}, "ωB97M-V_levels_eV": {"highest filled": -9.068, "lowest empty": 1.202}, "ωB97M-V_dipole_D": 5.59, "ωB97M-V_SMD_solvation_energy_kJ_per_mol": -284.2, "CCSD_T1_diagnostic": 0.0181, "B3LYP-D4_zero_point_energy_kJ_per_mol": 172.6, "symmetry_number": 0.5, "searched": {"relaxations by the learned potential": 176, "constitutions ranked by DFT": 9, "forms that DFT began to relax": 7}, "B3LYP-D4_harmonic_wavenumbers_cm⁻¹": "59 68 81 112 184 227 248 293 309 498 530 615 671 820 920 944 1013 1046 1312 1378 1410 1425 1633 3045 3128 3164 3730", "B3LYP-D4_atoms_Å": "As 0.000 0.000 0.000; O -2.708 -1.066 0.862; C -1.974 -2.023 0.585; C -2.451 -3.454 0.656; O -0.732 -1.886 0.204; H -3.477 -3.506 1.041; H -1.777 -4.039 1.300; H -2.410 -3.899 -0.351; O 0.483 0.252 1.592; O 1.528 -0.712 -0.759; H 2.099 -1.082 -0.063", "its_clusters_with_outer_waters": [{"hydrogen_bonds_given_to_the_outer_waters": 1, "hydrogen_bonds_taken_from_them": 6, "ωB97M-V_charge_on_them_e": -0.37, "B3LYP-D4_bonds_to_the_centre_Å": {"carboxyl O of C₂H₃O₂": [2.043], "O": [1.705], "OH": [1.814]}, "ωB97M-V_chemical_potential_less_that_with_no_outer_waters_kJ_per_mol": -11.4}], "the_first_cluster's_B3LYP-D4_atoms_Å": "As 0.000 0.000 0.000; O -2.946 -0.141 -0.153; C -2.512 -1.023 -0.907; C -3.422 -1.951 -1.665; O -1.233 -1.191 -1.110; H -4.420 -1.963 -1.210; H -3.002 -2.965 -1.708; H -3.508 -1.579 -2.699; O -0.205 -0.835 1.473; O 1.470 -0.820 -0.676; H 1.685 -1.693 -0.247; O 2.320 -3.152 0.515; H 2.294 -2.766 1.422; H 1.604 -3.838 0.515; O -2.535 -2.924 -5.166; H -3.342 -2.973 -4.633; H -1.808 -2.826 -4.504; O -4.425 -0.442 2.144; H -4.817 -1.327 2.182; H -4.015 -0.387 1.252; O 2.060 -1.395 -3.300; H 1.195 -1.807 -3.523; H 1.892 -1.046 -2.393; O -1.537 -3.214 1.375; H -1.682 -3.344 2.337; H -1.051 -2.349 1.338; O 0.296 -4.988 0.408; H 0.252 -5.027 -0.572; H -0.431 -4.384 0.705; O 1.822 -1.827 2.886; H 1.052 -1.428 2.388; H 1.418 -2.405 3.550; O -0.454 -2.638 -3.390; H -0.141 -3.515 -3.063; H -0.739 -2.156 -2.583; O -1.768 -3.078 4.192; H -1.867 -2.101 4.039; H -2.599 -3.353 4.608; O 3.079 -3.738 -2.157; H 3.011 -3.502 -1.209; H 2.824 -2.908 -2.626; O -1.950 -0.439 3.493; H -2.841 -0.413 3.077; H -1.322 -0.496 2.725; O 0.644 -4.954 -2.377; H 1.579 -4.617 -2.344; H 0.669 -5.763 -2.910"}], "run_times": ["a search by a learned potential (OrbMol-v2, with a cheap continuum), with single points and forces by B3LYP-D4 in C-PCM water in PySCF, 2 runs (15 to 17 atoms): 286 to 288 s each on 8 vCPUs (AMD EPYC).", "relaxation of the likeliest forms by B3LYP-D4 in C-PCM water, in PySCF, 2 runs (14 to 15 atoms): 240 to 440 s each on 8 vCPUs (AMD EPYC).", "a search by a learned potential (OrbMol-v2, with a cheap continuum), with single points by B3LYP-D4 in C-PCM water in PySCF (3 atoms): 18 s on 8 vCPUs (AMD EPYC).", "relaxation of the likeliest forms by B3LYP-D4 in C-PCM water, in PySCF (3 atoms): 17 s on 4 vCPUs (AMD EPYC).", "vibrations by B3LYP-D4 in C-PCM water, in PySCF, 3 runs (3 to 12 atoms): 5 to 319 s each on 4 vCPUs (AMD EPYC).", "def2-TZVPD single points in PySCF, in four functionals in SMD water, and in ωB97M-V also in C-PCM and a vacuum, 7 runs (3 to 12 atoms): 11 to 343 s each on 4 vCPUs (AMD EPYC, Intel Xeon).", "a search for forms with more bound waters by a learned potential (OrbMol-v2, with a cheap continuum), with single points by B3LYP-D4 in C-PCM water in PySCF, 2 runs (14 to 15 atoms): 37 to 48 s each on 8 vCPUs (AMD EPYC).", "a search of outer waters by a learned potential (OrbMol-v2, with a cheap continuum), 2 runs (47 to 48 atoms): 585 to 861 s each on 32 vCPUs (AMD EPYC, Intel Xeon).", "relaxation with outer waters by B3LYP-D4 in C-PCM water, in PySCF, 2 runs (47 to 48 atoms): 954 to 1,054 s each on 16 vCPUs (Intel Xeon).", "vibrations with outer waters by B3LYP-D4 in C-PCM water, in PySCF, 4 runs (47 to 48 atoms): 1,177 to 1,357 s each on 32 vCPUs (AMD EPYC, Intel Xeon).", "def2-TZVPD single points in PySCF, in three functionals in SMD water, 2 runs (47 to 48 atoms): 989 to 1,055 s each on 16 vCPUs (AMD EPYC, Intel Xeon)."]}